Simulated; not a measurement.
{"title": "Cu dissolved in hexagonal VN", "series": ["Cu in conducting nitrides, between the sites", "Cu in conducting nitrides, on a metal's site", "Cu in conducting nitrides, on a non-metal's site", "Guests in hexagonal VN, between the sites", "Guests in hexagonal VN, on the N site", "Guests in hexagonal VN, on the V site"], "method": "Plane-wave PAW DFT in our DFT code, in a neutral periodic cell of the ideal crystal, of fixed size, at 0 K, with no zero-point energy or spin–orbit coupling. The learned potential PET-OMat-S 1.0 proposed starting structures, and gives none of the values. r²SCAN relaxed them with quicker settings: a 2×2×2 k-mesh, a smearing of 0.2 eV, coarser grids, larger cores for a host's late metals, and plane waves that fade out around 390 eV. r²SCAN's energies are single points at those structures, on a 6×6×6 mesh (interpolated from a coarser one) with that cutoff at 510 eV and a search for lower electronic and magnetic states, and are extrapolated from a smearing of 0.1 eV to none. PBEsol, RPBE and optB86b-vdW gave single points on the coarse mesh, with spin only where r²SCAN has moments and with those structures stretched to each one's own lattice, and take r²SCAN's correction for the mesh.", "definitions": "A solution energy is that of putting one guest atom in the crystal, and is positive where that costs energy. The guest comes from face-centred cubic Cu. A removed host atom goes to a reservoir at either of two limits. Each is where the host meets that pure element (body-centred cubic V; N₂ gas) or, if that comes first, where the other element's vacancies cost nothing. Each method has its own limits, which are named as in r²SCAN. These are outer bounds, which ignore antisites, the host's other compounds and any that the guest would form. A relaxation volume is by how much the defect would swell the crystal at a fixed shape (which the bulk modulus also assumes), from the cell's pressure. The strain energy is roughly what that swelling would take off the solution energy, and hasn't been taken off. A route's highest saddle includes the making of any vacancy, and so is its activation energy in equilibrium, along its easiest direction. Routes and sites that aren't listed aren't compared, and may be lower.", "known_errors": "These solution energies haven't been checked against measurements. Interstitials' barriers in compounds haven't been checked against measurements. In compounds, activation energies were on average 51% off the measured ones, and 9 of 10 were too high. That misses our mark for the values. In tests, a final mesh 1.6 times as dense moved 9 solution energies by 0.03 eV on average (0.9% of their size, and 0.06 eV at most). Cells of twice the size moved 15 solution energies by 0.05 eV on average (1.4% of their size, and 0.19 eV at most). VASP in our DFT code's place moved 9 solution energies by 0.01 eV on average (0.3% of their size, and 0.03 eV at most).", "doubts": ["Some of these results are doubtful; see the notes after them."], "host": {"name": "hexagonal VN", "structure": "WC type", "space_group": "P-6m2 (187)", "r²SCAN lattice constants, Å": [2.728, 2.728, 2.633], "r²SCAN bulk modulus, GPa": 359, "supercell": "128 sites, at least 10.53 Å from their images", "formation energy, eV per atom": {"r²SCAN": -1.35, "PBEsol": -1.38, "RPBE": -0.97, "optB86b-vdW": -1.37}, "r²SCAN mean Bader charges, e": {"V": 1.49, "N": -1.49}, "r²SCAN chemical potentials, in eV from the pure elements'": {"V-rich": {"V": 0.0, "N": -2.71}, "N-rich": {"V": -2.71, "N": 0.0}}}, "sites": {"on the V site": {"solution energy, eV": {"against pure V": {"r²SCAN": 4.81, "PBEsol": 4.73, "RPBE": 4.46, "optB86b-vdW": 4.7}, "V-rich": {"r²SCAN": 4.81, "PBEsol": 4.73, "RPBE": 4.46, "optB86b-vdW": 4.7}, "N-rich": {"r²SCAN": 2.1, "PBEsol": 1.98, "RPBE": 2.51, "optB86b-vdW": 1.97}}, "agreement": "r²SCAN, PBEsol, RPBE and optB86b-vdW put its value against pure V from 4.46 to 4.81 eV, a spread of 7% of r²SCAN's value.", "in r²SCAN": {"guest's nearest atoms' distances, Å": {"N": [2.15, 2.15, 2.16, 2.16, 2.16, 2.16], "V": [2.58, 2.58, 2.73, 2.73, 2.73, 2.73, 2.73, 2.73]}, "guest's Bader charge, e": 0.65, "guest's Bader volume, Å³": 9.1, "guest's moment, μB": 0.0, "relaxation volume, Å³": 1.2, "those distances in the perfect crystal, Å": {"N": [2.05, 2.05, 2.05, 2.05, 2.05, 2.05], "V": [2.63, 2.63]}, "guest's distance from the site, Å": 0.0, "largest move of a host atom, Å": 0.1, "strain energy of the fixed cell, eV": 0.0, "atoms around the guest (x y z from it, Å)": "N 1.44 -0.83 1.37; N 1.44 -0.83 -1.37; N -1.44 -0.83 1.37; N -1.44 -0.83 -1.37; N 0.00 1.66 -1.37; N 0.00 1.66 1.37; V 0.00 0.00 -2.58; V 0.00 0.00 2.58; V -1.38 -2.35 0.00; V 1.38 -2.35 0.00; V 2.73 -0.02 0.00; V -2.73 -0.02 0.00; V 1.35 2.37 0.00; V -1.35 2.37 0.00; N 0.00 -3.14 -1.31; N 0.00 -3.14 1.31; N 2.72 1.57 -1.31; N 2.72 1.57 1.31; N -2.72 1.57 -1.31; N -2.72 1.57 1.31"}}, "on the N site": {"solution energy, eV": {"against pure N": {"r²SCAN": 8.9, "PBEsol": 8.86, "RPBE": 7.88, "optB86b-vdW": 8.69}, "V-rich": {"r²SCAN": 6.19, "PBEsol": 6.11, "RPBE": 5.94, "optB86b-vdW": 5.95}, "N-rich": {"r²SCAN": 8.9, "PBEsol": 8.86, "RPBE": 7.88, "optB86b-vdW": 8.69}}, "agreement": "r²SCAN, PBEsol, RPBE and optB86b-vdW put its value against pure N from 7.88 to 8.90 eV, a spread of 11% of r²SCAN's value.", "in r²SCAN": {"guest's nearest atoms' distances, Å": {"V": [2.2, 2.2, 2.21, 2.21, 2.21, 2.21], "N": [2.63, 2.63, 2.74, 2.74, 2.74, 2.74, 2.75, 2.75]}, "guest's Bader charge, e": -0.49, "guest's Bader volume, Å³": 11.0, "guest's moment, μB": 0.15, "relaxation volume, Å³": 10.6, "those distances in the perfect crystal, Å": {"V": [2.05, 2.05, 2.05, 2.05, 2.05, 2.05], "N": [2.63, 2.63]}, "guest's distance from the site, Å": 0.01, "largest move of a host atom, Å": 0.16, "strain energy of the fixed cell, eV": 0.12, "atoms around the guest (x y z from it, Å)": "V -1.47 0.86 1.40; V -1.47 0.86 -1.40; V 0.01 -1.70 1.40; V 0.01 -1.70 -1.40; V 1.48 0.85 -1.40; V 1.48 0.85 1.40; N 0.01 0.00 2.63; N 0.01 0.00 -2.63; N -2.74 0.02 0.00; N -1.34 -2.38 0.00; N -1.38 2.37 0.00; N 1.40 2.36 0.00; N 1.36 -2.39 0.00; N 2.75 0.02 0.00; V -2.72 -1.57 1.32; V -2.72 -1.57 -1.32; V 0.01 3.15 -1.32; V 0.01 3.15 1.32; V 2.73 -1.57 -1.32; V 2.73 -1.57 1.32"}}, "added, as an interstitial": {"solution energy, eV": {"r²SCAN": 8.69, "PBEsol": 8.69, "RPBE": 8.43, "optB86b-vdW": 8.6}, "agreement": "r²SCAN, PBEsol, RPBE and optB86b-vdW put it from 8.43 to 8.69 eV, a spread of 3% of r²SCAN's value.", "in r²SCAN": {"form": "The guest lies off the sites, 1.57 Å from the nearest.", "guest's nearest atoms' distances, Å": {"N": [1.77, 1.77, 1.77], "V": [2.21, 2.21, 2.21, 2.21, 2.21, 2.21]}, "guest's Bader charge, e": 0.05, "guest's Bader volume, Å³": 8.1, "guest's moment, μB": 0.0, "relaxation volume, Å³": 15.4, "atoms around the guest (x y z from it, Å)": "N 1.54 0.89 0.00; N 0.00 -1.77 0.00; N -1.54 0.89 0.00; V 1.49 -0.86 -1.39; V 0.00 1.72 -1.39; V -1.49 -0.86 -1.39; V 1.48 -0.86 1.39; V -1.49 -0.86 1.39; V 0.00 1.72 1.39; N -1.38 0.80 -2.64; N 0.00 -1.59 -2.64; N 1.38 0.80 -2.64; N -1.38 0.80 2.64; N 1.38 0.80 2.64; N 0.00 -1.59 2.64; N 2.76 -1.59 0.00; N -2.76 -1.59 0.00; N 0.00 3.19 0.00; V -2.76 1.59 -1.33; V 2.76 1.59 -1.33; V 0.00 -3.19 -1.33; V -2.76 1.59 1.34", "strain energy of the fixed cell, eV": 0.24}}}, "compared": {"V-rich": {"lowest of these sites": {"r²SCAN": "V site", "PBEsol": "V site", "RPBE": "V site", "optB86b-vdW": "V site"}, "each route's highest saddle over the guest on its lowest site, eV": {"as an interstitial": {"r²SCAN": 6.84, "PBEsol": 7.11, "RPBE": 6.81, "optB86b-vdW": 6.86}, "by V vacancies": {"r²SCAN": 6.58, "PBEsol": 6.87, "RPBE": 5.97, "optB86b-vdW": 6.71}, "by N vacancies": {"r²SCAN": 4.97, "PBEsol": 4.71, "RPBE": 4.56, "optB86b-vdW": 4.59}}, "lowest of these routes": {"r²SCAN": "by N vacancies", "PBEsol": "by N vacancies", "RPBE": "by N vacancies", "optB86b-vdW": "by N vacancies"}}, "N-rich": {"lowest of these sites": {"r²SCAN": "V site", "PBEsol": "V site", "RPBE": "V site", "optB86b-vdW": "V site"}, "each route's highest saddle over the guest on its lowest site, eV": {"as an interstitial": {"r²SCAN": 9.55, "PBEsol": 9.87, "RPBE": 8.75, "optB86b-vdW": 9.6}, "by V vacancies": {"r²SCAN": 3.87, "PBEsol": 4.11, "RPBE": 4.03, "optB86b-vdW": 3.97}, "by N vacancies": {"r²SCAN": 13.1, "PBEsol": 12.98, "RPBE": 10.39, "optB86b-vdW": 12.79}}, "lowest of these routes": {"r²SCAN": "by V vacancies", "PBEsol": "by V vacancies", "RPBE": "by V vacancies", "optB86b-vdW": "by V vacancies"}}}, "notes_on_the_results": {"doubts": ["The route by V vacancies has doubts, which its own record lists.", "The route by N vacancies has doubts, which its own record lists."]}, "run_times": ["r²SCAN relaxation of the perfect supercell, in our DFT code (128 atoms): 50 s on 16 vCPUs (AMD EPYC).", "r²SCAN single points at the full cutoff, on the fine mesh with a search for lower electronic states, and on the coarse mesh, in our DFT code, 6 runs (128 to 129 atoms): 379 to 1,129 s each on 32 vCPUs (AMD EPYC, Intel Xeon).", "single points in PBEsol, RPBE, optB86b-vdW, in our DFT code, 4 runs (128 to 129 atoms): 97 to 2,338 s each on 8 vCPUs (AMD EPYC, Intel Xeon).", "relaxations of a reference crystal or molecule in each functional, in our DFT code, 8 runs (1 to 2 atoms): 6 to 26 s each on 8 vCPUs (AMD EPYC).", "a search for single sites' forms with the learned potential PET-OMat-S 1.0, which only proposes structures, 2 runs (128 atoms): 46 to 110 s each on 4 vCPUs (AMD EPYC, Intel Xeon).", "r²SCAN relaxations of one site, in our DFT code, 2 runs (128 atoms): 84 to 100 s each on 8 vCPUs (AMD EPYC).", "a search for forms and paths with the learned potential PET-OMat-S 1.0, which only proposes structures (129 atoms): 1,062 s on 8 vCPUs (AMD EPYC).", "a stretch of the search for the lowest path, which is many r²SCAN relaxations and elastic bands, in our DFT code, 2 runs (129 atoms): 2,417 to 2,891 s each on 16 vCPUs (AMD EPYC).", "single points in HSE06, in our DFT code (129 atoms): 131 s on one H200."]}